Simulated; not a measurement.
{"formula": "BiCoF6", "space_group": "P-1", "property": "band gap", "method": {"name": "HSE06, without phonons or spin–orbit coupling, but for the values that name the coupling", "program": "dft", "known_error": "In our tests on 44 magnetic insulators of 3d metals, HSE06 missed the measured gap, mostly an edge of absorption, by 0.7 eV on average, and was usually too wide."}, "notes": ["Those differ slightly, which adds to the error of any difference between the runs, and can by itself fail a check.", "The least direct gap is taken within one spin.", "Excitations within a partly filled d shell can absorb light far below this gap.", "That is with the moments along c, and is only an estimate, since a magnet's band edges may be other states in the two methods.", "Coordinates of k are in the reciprocal axes of the conventional cell.", "The remaining notes are on the crystal's structure and ground state.", "r²SCAN+U can choose the wrong magnetic order, or give one to a crystal that really has none.", "With a U, an order of the d orbitals can distort a crystal far more than it really does."], "structure": {"cell": {"a": 5.207, "b": 5.251, "c": 10.303, "alpha": 75.63, "beta": 89.78, "gamma": 60.8}, "sites": [["Bi", "2i", 0.2341, 0.5176, 0.7502], ["Co", "1a", 0, 0, 0], ["Co", "1f", 0.5, 0, 0.5], ["F", "2i", 0.0552, 0.2254, 0.1105], ["F", "2i", 0.1783, 0.3665, 0.3695], ["F", "2i", 0.2227, 0.1088, 0.8636], ["F", "2i", 0.2251, 0.9413, 0.5966], ["F", "2i", 0.3451, 0.6571, 0.0944], ["F", "2i", 0.4946, 0.7607, 0.3845]], "relaxed_in": "r²SCAN+U (U = 2.3 eV on Co)", "starting_structure": "a calculated one, made by putting other elements into a structure from the Materials Project or the Crystallography Open Database and relaxing it with the learned potential PET-OMat"}, "values": {"band_gap_eV": 3.16, "gap_type": "between opposite spins", "valence_top_at": "zone-boundary point k = (0, 0.5, 0.5)", "conduction_bottom_at": "zone-boundary point k = (0, 0.5, 0.5)", "least_direct_gap_eV": 3.2, "least_direct_gap_at": "zone-boundary point k = (0, 0.5, 0.5)", "band_gap_with_spin_orbit_eV": 3.12, "sizes_of_the_largest_moments_within_atomic_spheres_μB": {"Co": 3.17, "F": 0.13}}, "ground_state": {"method": "r²SCAN+U", "program": "dft", "energy_above_hull_meV_per_atom": 46, "band_gap_eV": 1.87, "band_gap_with_spin_orbit_eV": 1.83, "magnetic_order": "ferrimagnetic", "kind_of_order_is_decided_in_this_method": null}, "notes_on_the_results": {"notes": ["The valence top is in the spin of the positive moments, and the conduction bottom in the other.", "The gap with spin–orbit coupling is HSE06's, less the 0.04 eV that the coupling takes from the gap in r²SCAN+U on this structure.", "The remaining notes are on the crystal's structure and ground state.", "The starting structure has space group R-3 with 8 atoms in the primitive cell.", "Its opposed Co moments are equal, as in an antiferromagnet, and it counts as ferrimagnetic only because no symmetry relates their sites.", "Against the structure on which the magnetic orders were first compared, the change to the lowest one's structure strains the crystal by up to 1.6% and shifts atoms by up to 0.25 Å.", "The search for the ground state also went on from the structure and moments of another calculation of this crystal, which had ended lower than its usual starts, and whose times aren't counted here. That calculation began from its own structure, in space group R-3, which may have been a measured one.", "An antiferromagnet with a longer period may be lower."]}, "run_times": {"this_property": ["HSE06 single point with band energies (16 atoms, 32 k-points, bands at 5 k-points, spin-polarised): 69 s on 16 vCPUs (Intel Xeon).", "PBEsol+U single point (16 atoms, 12 k-points, spin-polarised): 11 s on 4 vCPUs (Intel Xeon).", "PBEsol+U single point (16 atoms, 12 k-points, spin-polarised): 4 s on 16 vCPUs (Intel Xeon).", "PBEsol+U search for the lowest filling of the orbitals (16 atoms, 12 k-points, spin-polarised, light settings): 65 s on 4 vCPUs (Intel Xeon).", "HSE06 single point with band energies (16 atoms, 32 k-points, bands at 5 k-points, spin-polarised): 14 min on 16 vCPUs (Intel Xeon).", "Together these used 4.2 vCPU-hours."]}}